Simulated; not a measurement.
{"reaction": "GeH4 + H2O → GeH3(OH) + H2", "what": "Exchange of H in germane with H2O, in the gas", "ligands": {"OH": "hydroxo"}, "about": "Each species is calculated as one uncharged molecule in vacuum, in its lowest form found, whatever its form in a real solid, liquid or vapour. Molecules are chosen to fill series, and some have never been made.", "series": ["Exchange of H in MH4 with H2O, in the gas", "Exchange of X in GeX4 with H2O, in the gas", "Exchange of H in GeH4 with a co-reactant, in the gas"], "method": {"program": "The DFT code, in Gaussian basis sets, with all electrons and scalar relativity (X2C).", "structures": "Shapes, conformers and spins were searched with the learned potential OrbMol-v2. The lowest few of each spin were then relaxed in PBE0-D3(BJ), which also gave the harmonic vibrations. That used x2c-TZVPPall on C and H, and the energies' basis on other atoms.", "energies": "Single points on those structures, each with a search for lower electronic states, in x2c-TZVPPall (quadruple zeta from K on) with added diffuse functions, and with no counterpoise correction. Open shells are unrestricted, and so is a singlet where that lowers it. Each species has the spin that is lowest in ωB97M-V, which is the main method. ωB97M(2) is a double hybrid.", "CCSD(T)": "On restricted Hartree–Fock orbitals, in x2c-TZVPPall, plus MP2's change on going to x2c-QZVPPall with added diffuse functions. Hf to Hg instead have cc-pwCVTZ-PP and cc-pwCVQZ-PP, with core potentials. The valence is correlated, with any shells just under it, and the rest is frozen. It isn't extrapolated to a complete basis.", "thermal_terms": "An ideal gas at 1 bar, of rigid rotors with PBE0-D3(BJ)'s unscaled harmonic vibrations. The entropy of modes under about 100 cm⁻¹ is damped by Grimme's formula. Only one conformer counts, so entropies and free energies of floppy molecules are rough. All the methods share these terms, and the spin–orbit shift.", "charges_and_bond_orders": "Intrinsic charges and spin populations come from the DFT code's own form of intrinsic atomic orbitals, and bond orders are Wiberg–Mayer indices in similar orbitals.", "spin_orbit_coupling": "Only degenerate radicals' first-order lowering is counted, from their PBE0 orbitals, or for a free atom from the DFT code's built-in PBE atom."}, "check_against_measurements": "This reaction counts as unchecked, as the check had too few cases like it. On 30 measured exchange enthalpies (nearly all the mean, per ligand, of replacing all of a centre's halides, methyls or hydrides with HF or water), ωB97M-V is off by a mean of 5 kJ/mol (11%), and passes the marks that were set beforehand.", "check_of_the_search": "Of 139 random reactions that were searched again, with 2.5 times the effort and other random starts, 0 of 263 species and 2 of 32 saddles came out over 4 kJ/mol lower. The largest fall in a barrier was 41 kJ/mol (13%). The reaction enthalpies moved by a mean of 0.1 kJ/mol (0.04%). That leaves out 1 whose repeat hadn't ended.", "products_less_reactants": {"enthalpy_at_298_K_kJ_per_mol": {"ωB97M-V": -0.8, "PBE0-D3(BJ)": 3.9, "r²SCAN-D4": -5.0, "ωB97M(2)": -2.8, "CCSD(T)": -1.6}, "agreement": "The 5 values leave its sign open, as at least one is within 4 kJ/mol of zero. They span 9 kJ/mol.", "its_parts_kJ_per_mol": {"ωB97M-V electronic energy": 10.0, "spin–orbit shift": 0.0, "PBE0-D3(BJ) zero-point energy": -12.0, "heating to 298 K": 1.2}, "PBE0-D3(BJ)_entropy_at_298_K_J_per_mol_K": -3, "ωB97M-V_Gibbs_energy_at_1_bar_kJ_per_mol": {"298 K": 0, "500 K": 0, "700 K": -1}, "D3(BJ)_dispersion's_part_of_PBE0's_value_kJ_per_mol": -1.3}, "barrier": {"path": "One step, in the reactant's spin, in which one molecule of the co-reactant binds to the centre, and passes a hydrogen to the leaving ligand's donor atom. No other mechanism was searched, and one may be faster. Any complex of the two reactants isn't calculated here. Where a Lewis acid meets a base such as NH3 or H2O, the barrier from their complex can be higher by 100 kJ/mol or more.", "search": "It's the lowest found in 16 tries with the learned potential OrbMol-v2, refined in PBE0-D3(BJ). It was followed downhill to both sides in PBE0-D3(BJ) too.", "check_against_measurements": "This kind of step is unchecked, as the check had no such case. A check on 9 measured activation energies (of β-hydride elimination from alkyls of B, Al and Ga, and of the decay of SiH4, Si2H6 and GeH4) missed its marks, as only 5 gave a saddle in PBE0. With ωB97M-V added for such saddles, 9 of the same cases give one, and ωB97M-V is off by a mean of 10 kJ/mol (6.3%), and most on Si2H6, whose saddle lies under its products. Its changes between like molecules are 83% off, and too few are clear for a verdict.", "from_the_separate_reactants_to_the_saddle_without_tunnelling": {"enthalpy_at_298_K_kJ_per_mol": {"ωB97M-V": 195.8, "PBE0-D3(BJ)": 184.9, "r²SCAN-D4": 179.0, "ωB97M(2)": 201.7, "CCSD(T)": 207.2}, "agreement": "The 5 values agree on its sign. They span 28 kJ/mol, or 14% of ωB97M-V's.", "its_parts_kJ_per_mol": {"ωB97M-V electronic energy": 205.9, "spin–orbit shift": 0.0, "PBE0-D3(BJ) zero-point energy": -3.9, "heating to 298 K": -6.3}, "PBE0-D3(BJ)_entropy_at_298_K_J_per_mol_K": -118, "ωB97M-V_Gibbs_energy_at_1_bar_kJ_per_mol": {"298 K": 231, "500 K": 255, "700 K": 278}, "D3(BJ)_dispersion's_part_of_PBE0's_value_kJ_per_mol": -4.7}, "saddle_in_PBE0-D3(BJ)": {"imaginary_wavenumber_cm⁻¹": 1365, "breaking": [{"bond": "O–H", "length_Å": 1.155, "order": 0.45}, {"bond": "Ge–H", "length_Å": 1.922, "order": 0.38}], "forming": [{"bond": "H–H", "length_Å": 1.088, "order": 0.35}, {"bond": "Ge–O", "length_Å": 2.023, "order": 0.44}], "moving_hydrogen's_intrinsic_charge_e": 0.29, "centre's_intrinsic_charge_e": 0.61, "atoms_Å": "Ge 0.000 0.000 0.000; H 0.641 -0.252 -1.364; H 0.780 1.180 0.627; H 0.047 -1.161 0.982; H -1.589 -0.755 -0.774; O -1.669 1.125 0.199; H -1.964 0.209 -0.439; H -1.663 1.980 -0.247"}}, "rates": {"method": "Transition-state theory for this one path, with no tunnelling or recrossing, for a free precursor molecule in 100 Pa of the co-reactant. It's capped where the step or its reverse would outrun the collisions of hard spheres 5 Å across. Where the two bind by over about 90 kJ/mol, most of the precursor can be held as their complex, and reacts more slowly than this. It's the forward rate alone, in the high-pressure limit, so a small molecule at a reactor's pressure can be far slower, and a surface far faster. The rates aren't checked against measurements, and an error of 10 kJ/mol changes one 8-fold at 300 °C. The methods share their entropies, whose error can be tenfold too, and isn't in the spread.", "200 °C": {"log10_of_the_rate_per_s": {"ωB97M-V": -17.8, "PBE0-D3(BJ)": -16.6, "r²SCAN-D4": -15.9, "ωB97M(2)": -18.4, "CCSD(T)": -19.1}, "spread_across_methods_in_powers_of_ten": 3.1, "in_ωB97M-V": {"set_by": "the saddle", "ΔH_kJ_per_mol": 196, "log10_of_the_prefactor_of_exp(−ΔH/RT)_per_s": 3.8}}, "300 °C": {"log10_of_the_rate_per_s": {"ωB97M-V": -13.9, "PBE0-D3(BJ)": -13.0, "r²SCAN-D4": -12.4, "ωB97M(2)": -14.5, "CCSD(T)": -15.0}, "spread_across_methods_in_powers_of_ten": 2.6, "in_ωB97M-V": {"set_by": "the saddle", "ΔH_kJ_per_mol": 196, "log10_of_the_prefactor_of_exp(−ΔH/RT)_per_s": 3.9}}, "400 °C": {"log10_of_the_rate_per_s": {"ωB97M-V": -11.2, "PBE0-D3(BJ)": -10.4, "r²SCAN-D4": -9.9, "ωB97M(2)": -11.7, "CCSD(T)": -12.1}, "spread_across_methods_in_powers_of_ten": 2.2, "in_ωB97M-V": {"set_by": "the saddle", "ΔH_kJ_per_mol": 197, "log10_of_the_prefactor_of_exp(−ΔH/RT)_per_s": 4.1}}}, "species": [{"species": "GeH4", "name": "germane", "formula": "H4Ge", "spin": "singlet", "starts_relaxed": {"by the learned potential": 16, "by DFT, until clearly higher": 3}, "in_PBE0-D3(BJ)": {"bonds_to_the_centre": [{"ligand": "H", "count": 4, "distances_Å": {"Ge–H": 1.525}, "bond_order": 0.98, "relaxed_force_constant_N_per_m": 272, "ligand's_intrinsic_charge_e": -0.08}], "angles_degrees": {"H–Ge–H": [109, 110]}, "centre's_charge_e": {"intrinsic": 0.33, "Bader": 1.37}, "dipole_moment_D": 0.0, "highest_filled_level_eV": -9.63, "orbital_gap_eV": 9.37, "zero_point_energy_kJ_per_mol": 77.8, "entropy_at_298_K_J_per_mol_K": 217, "strongest_harmonic_infrared_bands_[cm⁻¹,km/mol]": [[822, 287], [2170, 375]], "atoms_Å": "Ge 0.000 0.000 0.000; H 1.116 -0.824 -0.632; H 0.448 1.453 0.119; H -0.317 -0.553 1.386; H -1.247 -0.076 -0.874"}}, {"species": "H2O", "name": "water", "formula": "H2O", "smiles": "O", "spin": "singlet"}, {"species": "GeH3(OH)", "name": "hydroxygermane", "formula": "H4GeO", "spin": "singlet", "starts_relaxed": {"by the learned potential": 24, "by DFT, until clearly higher": 3}, "in_PBE0-D3(BJ)": {"bonds_to_the_centre": [{"ligand": "H", "count": 2, "distances_Å": {"Ge–H": 1.532}, "bond_order": 0.93, "relaxed_force_constant_N_per_m": 265, "ligand's_intrinsic_charge_e": -0.12}, {"ligand": "H", "count": 1, "distances_Å": {"Ge–H": 1.521}, "bond_order": 0.96, "relaxed_force_constant_N_per_m": 279, "ligand's_intrinsic_charge_e": -0.09}, {"ligand": "OH", "count": 1, "distances_Å": {"Ge–O": 1.78}, "bond_order": 0.81, "relaxed_force_constant_N_per_m": 380, "ligand's_intrinsic_charge_e": -0.44}], "angles_degrees": {"H–Ge–H": [110, 112], "H–Ge–O": [104, 110]}, "centre's_charge_e": {"intrinsic": 0.76, "Bader": 1.68}, "dipole_moment_D": 1.49, "highest_filled_level_eV": -8.44, "orbital_gap_eV": 7.97, "zero_point_energy_kJ_per_mol": 96.1, "entropy_at_298_K_J_per_mol_K": 272, "strongest_harmonic_infrared_bands_[cm⁻¹,km/mol]": [[159, 90], [695, 122], [872, 110], [2136, 241], [2191, 94]], "atoms_Å": "Ge 0.000 0.000 0.000; H 0.223 -1.079 -1.064; H 0.047 1.397 -0.600; H -1.320 -0.255 0.734; O 1.348 -0.016 1.163; H 1.429 -0.851 1.625"}}, {"species": "H2", "name": "hydrogen", "formula": "H2", "smiles": "[H][H]", "spin": "singlet"}], "run_times": ["search over shapes, conformers and spins, with the learned potential OrbMol-v2, 4 runs (2 to 6 atoms): 10 to 17 s each on 4 vCPUs (AMD EPYC).", "PBE0-D3(BJ) relaxations and vibrations, in the DFT code, 4 runs (2 to 6 atoms): 3 to 52 s each on 4 vCPUs (AMD EPYC).", "single points in four functionals, with PBE0's charges and bond orders, in the DFT code, 5 runs (2 to 8 atoms): 10 to 44 s each on 4 vCPUs (AMD EPYC).", "CCSD(T) in a triple-zeta basis, and MP2 in a quadruple-zeta one, in the DFT code, 3 runs (2 to 5 atoms): 3 to 5 s each on 4 vCPUs (AMD EPYC).", "CCSD(T) in a triple-zeta basis, and MP2 in a quadruple-zeta one, in the DFT code, 2 runs (6 to 8 atoms): 6 to 8 s each on 8 vCPUs (AMD EPYC).", "search for the saddle point, with the learned potential OrbMol-v2 (8 atoms): 98 s on 4 vCPUs (AMD EPYC).", "PBE0-D3(BJ) saddle search and vibrations, in the DFT code (8 atoms): 95 s on 4 vCPUs (AMD EPYC)."]}